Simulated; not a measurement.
{"formula": "Mg(NH3)2Cl2", "space_group": "C2/m", "property": "point defect", "of": {"defect": "interstitial Mg"}, "method": {"name": "r²SCAN+rVV10 supercell at one k-point, searched from several starting structures in PBEsol, corrected for its size, and set against HSE06's band edges", "program": "VASP 6.6.1, with our DFT code for the band edges and the permittivity, and pydefect 0.10.1 for the correction"}, "notes": ["Charges from +2 to 0 were calculated, in a supercell of 88 atoms whose images lie 10.9 Å apart. There, at one mean-value k-point, away from Γ, VASP relaxed six defect structures with PBEsol, and then, with r²SCAN+rVV10, the best at each charge that the defect held. A relaxation stops, often at its first step in the second functional, once it is predicted to gain under 4 meV more in the first or 8 meV in the second, and that gain is counted. One that runs out of steps may have up to 50 meV left. The size correction (after Kumagai and Oba) uses a static permittivity of 4.0 to 5.5 by axis.", "Only its likeliest places were calculated, so a lower one may have been missed. Only the nearest neighbours are listed, so longer bonds may be left out.", "The remaining notes are on the crystal's structure and ground state.", "The gap in r²SCAN+rVV10 is typically 20 to 30% too narrow, by our tests."], "caution": "Some of these results are doubtful; see the notes after them.", "values": {"stable_charges": null, "transition_levels": null, "formation_energy_with_fermi_level_at_valence_band_top_eV": null, "formation_energy_with_fermi_level_in_mid_gap_eV": null}, "structure": {"cell": {"a": 8.066, "b": 8.049, "c": 3.724, "beta": 90.97}, "sites": [["Mg", "2a", 0, 0, 0], ["N", "4i", 0.2654, 0, 0.0079], ["H", "4i", 0.316, 0, 0.7599], ["H", "8j", 0.1851, 0.3989, 0.8645], ["Cl", "4h", 0, 0.2162, 0.5]], "relaxed_in": "r²SCAN+rVV10", "starting_structure": "a calculated one from the Materials Project"}, "ground_state": {"method": "r²SCAN+rVV10", "program": "our DFT code", "energy_above_hull_meV_per_atom": 0, "magnetic_order": "none"}, "notes_on_the_results": {"notes": ["The perfect crystal gains by a distortion that a defect or a carrier set off in another calculation, so it is probably unstable at 0 K, and these numbers are for the undistorted form.", "The band edges are HSE06's, by our DFT code, 6.4 eV apart. Aligned by the mean electrostatic potential, HSE06's valence-band top lies 0.62 eV below r²SCAN+rVV10's, and its conduction-band bottom 0.26 eV above r²SCAN+rVV10's, whose gap is 5.49 eV with the supercell's settings. Unless it is said below, a deep level stays put while those edges move, so its depth changes by that edge's shift.", "The defect's levels aren't settled, since at a charge of 0 the whole cell rearranged. Started from the same rearrangement, the perfect supercell gains nothing that matters in PBEsol, so the rearrangement is the defect's own, and reaches too far for this cell.", "The study goes on without counting those runs of the defect, so none of the numbers below is settled. That leaves no calculated state at a charge of 0, though one there may be stable. It may lie far lower, so any formation energy below may be far too high, and any charge beyond those that were calculated is a guess. As the Fermi level rises through the gap, the defect's charge goes from +2 to +1, then 0. (+2/+1) lies 5.78 eV above the valence-band top and 0.59 eV below the conduction-band bottom. (+1/0) isn't settled: at a charge of 0, a state that holds its electron may be missing. It isn't known whether the defect can turn negative. At a charge of +1 the electron has a wide orbital made of the band's own states, so that electron's energy is counted from the conduction-band bottom, and moves with it from r²SCAN to HSE06.", "At a charge of +2, it has 2 N at 2.10 Å, 2 H at 2.51 to 2.56 Å and 4 Cl at 2.54 to 2.68 Å, and 3 H atoms have moved 1.2 to 1.6 Å away from it. At a charge of +1, with one unpaired electron, it has 2 N at 2.11 Å, 1 H at 2.56 Å and 4 Cl at 2.57 to 2.68 Å, and 3 H atoms have moved 1.2 to 1.6 Å away from it.", "Formation energy, not settled: 0.95 eV with the Fermi level in mid-gap (−5.42 eV at the valence-band top and 6.48 eV or less at the conduction-band bottom), with a chemical potential, counted from the element at 0 K, of −0.98 eV for Mg, in equilibrium with N₂ gas at 1000 K and 1 bar, solid MgCl₂ from the Materials Project and solid MgNH from our own calculations. By these energies the crystal can't form from Cl₂, H₂ and N₂ at 1000 K and 1 bar (−1.20 eV for Cl, −0.71 eV for H and −1.03 eV for N), so the growth that needs the least of those gases is taken, whether or not it is the best. Under the conditions that favour it least, it costs 1.87 eV more. Where the energy is below zero, the defect would form until it had moved the Fermi level.", "At a charge of +1 the defect can capture a hole from the valence-band top, which frees 5.78 eV. Its luminescence isn't settled, since its levels aren't, so these numbers are only for information. The atoms then move, by 0.6 amu^½ Å in mass-weighted distance, and give 0.32 eV to phonons, so the emission peaks at 5.46 eV. Of that relaxation, 0.29 eV is the correction for the cell's size, mostly for the ions' polarisation beyond it. The motion and its forces are only those within the cell. They relax too little within the cell for the phonons' energy to be told from noise, but by a classical estimate the band is 0.30 eV wide at half its height at 300 K. As it came, that energy is 122 meV, for a Huang–Rhys factor of 2.6, which is only for information. The two states' parabolas cross 23.3 eV up, which is the classical barrier to capture without light. Any error in HSE06's gap passes into these energies.", "At a charge of +2 and 0 at least one starting structure didn't settle, or rearranged the whole cell, and is left out. Not every starting structure settled in the search for a distortion that traps an electron at a charge of +2, so a lower state at a charge of +1 may have been missed.", "These further numbers aren't settled. A state at a charge of 0 isn't counted, since the whole cell rearranged. If it is counted, then by r²SCAN+rVV10's own states, at +2, +1 and 0, the metastable (+1/0) lies 1.78 eV below the conduction-band bottom, and (+2/0) lies 1.19 eV below the conduction-band bottom. A carrier in a wide orbital is counted from its band edge there, and moves with it from r²SCAN to HSE06. The energy of so spread an electron depends on the cell. At its one k-point, the perfect crystal's lowest empty level lies 0.56 eV above the conduction-band bottom.", "The remaining notes are on the crystal's structure and ground state.", "The crystal's relaxation began in space group C2 with 11 atoms in the primitive cell, and ended within 0.03 Å of the higher symmetry of space group C2/m."], "on_the_method": {"known_error": "This sort of defect wasn't checked systematically, but donors' levels deeper than 0.1 eV were 0.4 eV from measured ones on average, and anion vacancies' 0.6 eV; formation energies were 0.5 eV off for Schottky and Frenkel pairs, nearly all in halides, and a like calculation of neutral oxygen vacancies was 0.8 eV off."}}, "run_times": {"this_property": ["Our DFT code, r²SCAN single point, 2 runs (11 atoms): 6 s (72 k-points) and 12 s (320 k-points) on 4 vCPUs (Intel Xeon).", "Our DFT code, r²SCAN single point with band energies, 3 runs (11 atoms): from 7 s (72 k-points, bands at 5 k-points) to 11 s (72 k-points, bands at 151 k-points) on 4 vCPUs (Intel Xeon), summing to 27 s.", "Our DFT code, HSE06 single point (11 atoms, 54 k-points): 15 s on 16 vCPUs (Intel Xeon).", "Our DFT code, r²SCAN DFPT Γ-point phonons, permittivity and Born charges with their ground state (11 atoms, 72 k-points, further k-points of its own for the field's response): 19 s on 16 vCPUs (Intel Xeon).", "pydefect, finite-size charge corrections, 10 runs: 2 to 6 s each on 4 vCPUs, summing to 30 s.", "Its runs, timed or not, include those on the perfect crystal, and any on an element, but not those behind its hull of competing phases."]}}